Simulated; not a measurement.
{"formula": "MgAu2F8", "space_group": "P2_1/c", "property": "point defect", "of": {"defect": "interstitial Mg"}, "method": {"name": "r²SCAN supercell at one k-point, searched from several starting structures in PBEsol, corrected for its size, and set against HSE06's band edges", "program": "VASP 6.6.1, with our DFT code for the band edges and the permittivity, and pydefect 0.10.1 for the correction"}, "notes": ["Charges from +2 to −2 were calculated, in a supercell of 88 atoms whose images lie 11.1 Å apart. There, at one mean-value k-point, away from Γ, VASP relaxed twelve defect structures with PBEsol, and then, with r²SCAN, the best at each charge that the defect held. A relaxation stops, often at its first step in the second functional, once it is predicted to gain under 4 meV more in the first or 8 meV in the second, and that gain is counted. One that runs out of steps may have up to 50 meV left. The size correction (after Kumagai and Oba) uses a static permittivity of 3.8 to 4.9 by axis.", "The band edges are HSE06's, by our DFT code, 4.2 eV apart. Aligned by the mean electrostatic potential, HSE06's valence-band top lies 1.04 eV below r²SCAN's, and its conduction-band bottom 0.67 eV above r²SCAN's, whose gap is 2.47 eV with the supercell's settings. These values leave out spin–orbit coupling, which narrows the ground state's gap by 0.14 eV. Unless it is said below, a deep level stays put while those edges move, so its depth changes by that edge's shift.", "Each charge's spin was chosen at a k-point that splits degenerate levels, and in PBEsol unless another came close there, so a higher one may be the true one. Only its likeliest places were calculated, so a lower one may have been missed. Only the nearest neighbours are listed, so longer bonds may be left out.", "The remaining notes are on the crystal's structure and ground state.", "In our tests on compounds of Rh, Ir, Pd, Pt or Au with oxygen or a halogen, the gap in r²SCAN was typically 30 to 50% narrower than HSE06's, which may itself be too wide.", "With spin–orbit coupling a gap in r²SCAN is usually too narrow, so it needn't be nearer the real one than the gap without."], "caution": "Some of these results are doubtful; see the notes after them.", "structure": {"cell": {"a": 5.494, "b": 5.543, "c": 10.694, "beta": 109.55}, "sites": [["Mg", "2a", 0, 0, 0], ["Au", "4e", 0.3715, 0.206, 0.3363], ["F", "4e", 0.0739, 0.0986, 0.19], ["F", "4e", 0.1671, 0.2109, 0.4553], ["F", "4e", 0.3251, 0.6866, 0.521], ["F", "4e", 0.4287, 0.6974, 0.2788]], "relaxed_in": "r²SCAN", "starting_structure": "a measured one from the Crystallography Open Database"}, "values": {"stable_charges": null, "transition_levels": null, "formation_energy_with_fermi_level_at_valence_band_top_eV": null, "formation_energy_with_fermi_level_in_mid_gap_eV": null}, "ground_state": {"method": "r²SCAN", "program": "our DFT code", "energy_above_hull_meV_per_atom": 0, "magnetic_order": "none"}, "notes_on_the_results": {"notes": ["The defect's levels aren't settled, since at a charge of −1 and −2 a run didn't finish or didn't settle.", "The study goes on without counting those runs of the defect, so none of the numbers below is settled. That leaves no calculated state at a charge of −1, though one there may be stable. It may lie far lower, so any formation energy below may be far too high, and any charge beyond those that were calculated is a guess. As the Fermi level rises through the gap, the defect's charge goes from +2 to +1, then 0. (+2/+1) lies 1.67 eV above the valence-band top and 2.51 eV below the conduction-band bottom. (+1/0) lies 2.21 eV above the valence-band top and 1.97 eV below the conduction-band bottom.", "At a charge of +2, it has 5 F at 1.95 to 2.13 Å, and 2 F atoms have moved 0.7 to 0.8 Å towards it. At a charge of +1, with one unpaired electron and 61% of the atoms' spin on two Au, it has 6 F at 1.98 to 2.19 Å. At a charge of 0, with two unpaired electrons and 64% of the atoms' spin on two Au, it has 6 F at 1.96 to 2.08 Å.", "Formation energy, not settled: 2.88 eV with the Fermi level in mid-gap (−0.88 eV at the valence-band top and 3.00 eV at the conduction-band bottom), under the conditions of growth that favour the defect most, with a chemical potential, counted from the element at 0 K, of −8.31 eV for Mg, in equilibrium with elemental Au and solid MgF₂ from the Materials Project. Under the conditions that favour it least, it costs 1.39 eV more. Where the energy is below zero, the defect would form until it had moved the Fermi level.", "At a charge of 0 the defect can capture a hole from the valence-band top, which frees 2.21 eV. Its luminescence isn't settled, since its levels aren't, so these numbers are only for information. The atoms then move, by 3.2 amu^½ Å in mass-weighted distance, and give 0.90 eV to phonons, so the emission peaks at 1.31 eV. Of that relaxation, 0.25 eV is the correction for the cell's size, mostly for the ions' polarisation beyond it. The motion and its forces are only those within the cell. By the forces that set off that motion, the phonons' mean energy is 52 meV, and so the Huang–Rhys factor is 17. That makes the band 0.51 eV wide at half its height in the cold, and 0.58 eV at 300 K. The two states' parabolas cross 0.47 eV up, which is the classical barrier to capture without light. Any error in HSE06's gap passes into these energies.", "At a charge of −1 and −2 at least one starting structure didn't settle, or rearranged the whole cell, and is left out.", "The remaining notes are on the crystal's structure and ground state.", "Learned potentials relaxed some other structures of this formula and put them higher, and DFT didn't calculate them, so one may still be lower."], "on_the_method": {"known_error": "This sort of defect wasn't checked systematically, but donors' levels deeper than 0.1 eV were 0.4 eV from measured ones on average, and anion vacancies' 0.6 eV; formation energies were 0.5 eV off for Schottky and Frenkel pairs, nearly all in halides, and a like calculation of neutral oxygen vacancies was 0.8 eV off."}}, "run_times": {"this_property": ["Our DFT code, r²SCAN single point (22 atoms, 36 k-points): 12 s on 4 vCPUs (AMD EPYC).", "Our DFT code, HSE06 single point with band energies (22 atoms, 36 k-points, bands at 4 k-points): 2.1 min on 16 vCPUs (AMD EPYC).", "Our DFT code, r²SCAN single point with band energies (22 atoms, 72 k-points, bands at 4 k-points): 19 s on 4 vCPUs (AMD EPYC).", "Our DFT code, r²SCAN DFPT Γ-point phonons, permittivity and Born charges with their ground state (22 atoms, 48 k-points, further k-points of its own for the field's response): 86 s on 16 vCPUs (AMD EPYC).", "pydefect, finite-size charge corrections, 12 runs: 2 to 3 s each on 4 vCPUs, summing to 28 s.", "Its runs, timed or not, include those on the perfect crystal, and any on an element, but not those behind its hull of competing phases."]}}